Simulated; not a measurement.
{"formula": "RhB", "space_group": "P6_3/mmc", "property": "phonon-limited electrical resistivity", "method": {"name": "Harmonic phonons and their coupling to the electrons by linear response in r²SCAN, without spin–orbit coupling, and then the Boltzmann equation, whose result our own script scales to the converged plasma energy", "program": "dft", "known_error": "In our tests it gave 0.35 to 1.6 times the measured resistivities of 37 compounds, and typically 0.85 times."}, "notes": ["The mesh of phonons stands for a supercell 12 Å wide. The electrons' smearing of 0.4 eV, with which the phonons were calculated, can hide a weak charge-density wave. For the sums over the Fermi surface, the phonons and their coupling were interpolated onto a much denser mesh.", "The resistivity that is given without an axis is the inverse of the conductivity's mean over directions, the mean free path is a mean too, and the plasma energy a root mean square.", "In our tests on 20 superconductors, λ in r²SCAN was typically 1.5 times the value inferred from experiment."], "caution": "Some of these results are doubtful; see the notes after them.", "structure": {"cell": {"a": 3.361, "c": 4.129}, "sites": [["Rh", "2c", "1/3", "2/3", 0.25], ["B", "2a", 0, 0, 0]], "relaxed_in": "r²SCAN", "starting_structure": "a calculated one from the Materials Project"}, "values": {"resistivity_300K_microohm_cm": 7.4, "resistivity_by_axis_300K_microohm_cm": {"a": 8.7, "c": 5.8}, "resistivity_rise_300K_percent_per_K": 0.41, "resistivity_77K_microohm_cm": 0.86, "resistivity_of_8nm_wire_along_best_of_three_axes_300K_microohm_cm": 18, "current_weighted_mean_free_path_300K_nm": 26, "drude_lifetime_300K_fs": 28, "electronic_thermal_conductivity_by_wiedemann_franz_300K_W_per_m_K": 99, "plasma_energy_eV": 4.8, "plasma_energy_by_axis_eV": {"a": 4.6, "c": 5.3}, "root_mean_square_fermi_speed_1e6_m_per_s": 0.84, "states_of_both_spins_at_fermi_level_per_eV_per_atom": 0.13, "electron_phonon_coupling_lambda": 0.16, "transport_electron_phonon_coupling": 0.17, "phonon_energy_below_which_half_of_the_transport_coupling_lies_meV": 22, "phonon_energy_below_which_half_of_the_resistivity_at_77K_lies_meV": 17}, "ground_state": {"method": "r²SCAN", "program": "dft", "energy_above_hull_meV_per_atom": 0, "magnetic_order": "none"}, "notes_on_the_results": {"notes": ["In μΩ cm, the resistivity is 1207 times the transport coupling, λ_tr, over the square of the plasma energy in eV, times 0.87 for how fully 300 K excites the phonons, and times 0.97 for the rest: the current favours the states that scatter least, and the bands change within kT of the Fermi level. The rise with temperature and the value at 77 K are by Ziman's formula, which at 77 K lay 10 to 80% above the full Boltzmann equation in our tests.", "The wire is a square one along c, the best of three directions at right angles, whose walls scatter every electron diffusely. Wires in other directions may differ: in our two tests on cubic metals, they gave up to 7% more in NiAl, and about twice as much in ReO₃.", "The mean free path isn't scaled to the converged plasma energy, and its convergence with the mesh for the Fermi surface wasn't checked. With an eighth of the points on the mesh for the Fermi surface, the resistivity comes out within 1%, and the wire's differs by under 1%. The full mesh's density of states is within 3% of the converged one. The phonons' own mesh wasn't refined. At q = (0, 0, 0.5) and q = (0.5, 0, 0.5) in the reciprocal axes of the cell that is given, where a distortion would double the primitive cell, the phonons are merely interpolated, so an instability there could be missed.", "The remaining notes are on the crystal's structure and ground state.", "Learned potentials relaxed some other structures of this formula and put them higher, and DFT didn't calculate them, so one may still be lower."]}, "run_times": {"this_property": ["r²SCAN single point (4 atoms, 294 k-points): 4 s on 4 vCPUs (AMD EPYC).", "r²SCAN relaxation (4 atoms, 1,089 k-points, 4 steps): 7 s on 4 vCPUs (AMD EPYC).", "r²SCAN relaxation (4 atoms, 6,400 k-points, 4 steps): 6 s on 16 vCPUs (AMD EPYC).", "r²SCAN DFPT electron–phonon coupling with its ground state, Boltzmann resistivity and Eliashberg equations (4 atoms, 1,296 k-points, 48-point q-mesh, 24,576-point fine k- and q-mesh): 3.2 min on 16 vCPUs (AMD EPYC).", "Together these used 54 vCPU-minutes."]}}